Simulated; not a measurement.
{"formula": "Ca5InAl5", "space_group": "P-6m2", "property": "electric field gradients and quadrupole couplings", "method": {"name": "r²SCAN", "program": "dft", "known_error": "In our tests on 74 crystals, 83 quadrupole couplings of various elements lay typically 10% from the measured ones, and within 25% four times in five, though small ones can be far off."}, "notes": ["The gradients are for atoms at rest. Vzz is the tensor's principal value of largest size. A coupling is the size of eQVzz/h, for the isotope's tabulated quadrupole moment Q (Stone, IAEA, INDC(NDS)-0833, 2021). A site's number counts its element's sites in the structure's order.", "Spin–orbit coupling is left out, which can move the gradients at and beside In. In our tests it moved some heavy elements' by next to nothing, and Bi's in Bi₂Se₃ by over half."], "caution": "Some of these results are doubtful; see the notes after them.", "structure": {"cell": {"a": 5.588, "c": 10.358}, "sites": [["Ca", "1a", 0, 0, 0], ["Ca", "2h", "1/3", "2/3", 0.3272], ["Ca", "2i", "2/3", "1/3", 0.1881], ["In", "1c", "1/3", "2/3", 0], ["Al", "2g", 0, 0, 0.2944], ["Al", "3k", 0.8294, 0.1706, 0.5]], "relaxed_in": "r²SCAN", "starting_structure": "a calculated one, made by putting other elements into a structure from the Materials Project or the Crystallography Open Database and relaxing it with the learned potential PET-OMat"}, "values": {"sites": {"Ca1": {"Vzz_1e21_V_per_m2": -1.19, "asymmetry": 0.0, "isotope": "43Ca", "quadrupole_coupling_size_MHz": 1.18, "highest_NQR_line_MHz": 0.252}, "Ca2": {"Vzz_1e21_V_per_m2": 0.04}, "Ca3": {"Vzz_1e21_V_per_m2": 0.22, "asymmetry": 0.0, "isotope": "43Ca", "quadrupole_coupling_size_MHz": 0.212, "highest_NQR_line_MHz": 0.045}, "In": {"Vzz_1e21_V_per_m2": 7.95, "asymmetry": 0.0, "isotope": "115In", "quadrupole_coupling_size_MHz": 148, "highest_NQR_line_MHz": 24.7}, "Al1": {"Vzz_1e21_V_per_m2": -0.76, "asymmetry": 0.0, "Vzz_axis": "along c", "isotope": "27Al", "quadrupole_coupling_size_MHz": 2.7, "highest_NQR_line_MHz": 0.809}, "Al2": {"Vzz_1e21_V_per_m2": 0.51, "asymmetry": 0.49, "Vzz_axis": "at right angles to c", "isotope": "27Al", "quadrupole_coupling_size_MHz": 1.8, "highest_NQR_line_MHz": 0.517}}}, "ground_state": {"method": "r²SCAN", "program": "dft", "energy_above_hull_meV_per_atom": 11, "magnetic_order": "none"}, "notes_on_the_results": {"notes": ["At Al2, a coarser mesh of k-points changes the gradient by 7%.", "By Löwdin's projections, Al1's p orbital along the axis of Vzz holds 0.83 electrons, and the two across it 0.83 each on average; Al2's p orbital along the axis of Vzz holds 0.68 electrons, and the two across it 0.83 each on average. These counts move charge from anions to cations, so they compare only between sites with like neighbours, and to about 0.03 electron. In our tests an imbalance of under 0.2 electron followed the gradient poorly.", "At Ca1, Ca2, Ca3 and In, a coarser mesh of k-points may change the gradient by up to a quarter, or by 0.04 × 10²¹ V/m² where it is small.", "At Ca2 the asymmetry comes out as 0.00, and 43Ca's coupling and highest NQR line as 0.037 and 0.008 MHz. Only Vzz is given as a value, and it shows only that the gradient is near zero, since in a metal so small a one may be mostly the k-mesh's noise."]}, "run_times": {"this_property": ["r²SCAN single point with electric field gradients (11 atoms, 864 k-points): 9 s on 16 vCPUs (AMD EPYC).", "r²SCAN single point with electric field gradients (11 atoms, 405 k-points): 15 s on 4 vCPUs (AMD EPYC).", "r²SCAN single point (11 atoms, 405 k-points): 26 s on 4 vCPUs (AMD EPYC).", "Together these used 5.1 vCPU-minutes."]}}